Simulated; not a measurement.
{"formula": "BaMoO3(SeO3)", "space_group": "P2_1/c", "property": "electronic permittivity and Born charges", "method": {"name": "HSE06 perturbation theory, with the ions held, on the structure from r²SCAN", "program": "dft", "known_error": "In our tests of HSE06 on 19 crystals without moments, the electronic permittivity was typically 2% from the measured one, and at worst 35% too low."}, "notes": ["The indices and the reflectance, at normal incidence, hold well below the gap and above the vibrations, and the polarisability is by Clausius and Mossotti's relation. A single permittivity is a mean over directions, and the single index and the reflectance follow from the mean electronic permittivity. The principal indices are listed lowest first, and the birefringence is their spread.", "Tensors have x along a and y in the plane of a and b, and a Born tensor is that of the atom at its site's listed position, with a row for each direction of the field. An element's sites are numbered in the structure's order.", "The structure's stability wasn't tested in HSE06.", "The remaining notes are on the crystal's structure and ground state.", "In a wide-gap oxide of Ti, V, Nb, Ta, Mo or W, the gap in r²SCAN is typically 0 to 15% below the measured edge of absorption, by our tests."], "structure": {"cell": {"a": 6.274, "b": 10.217, "c": 8.399, "beta": 95.21}, "sites": [["Ba", "4e", 0.2335, 0.1906, 0.0124], ["Mo", "4e", 0.2731, 0.5793, 0.2319], ["Se", "4e", 0.2084, 0.6025, 0.8243], ["O", "4e", 0.0611, 0.0173, 0.2254], ["O", "4e", 0.0834, 0.7388, 0.7409], ["O", "4e", 0.1058, 0.6137, 0.0043], ["O", "4e", 0.3114, 0.088, 0.6982], ["O", "4e", 0.3163, 0.5894, 0.4414], ["O", "4e", 0.4927, 0.153, 0.3258]], "relaxed_in": "r²SCAN", "starting_structure": "a calculated one from the Materials Project"}, "values": {"electronic_permittivity": 3.57, "refractive_index": 1.89, "principal_refractive_indices": [1.792, 1.93, 1.943], "birefringence": 0.151, "reflectance_below_the_gap": 0.095, "electronic_polarisability_Å3_per_formula_unit": 14.8, "electronic_permittivity_tensor": [[3.21, 0, -0.02], [0, 3.77, 0], [-0.02, 0, 3.73]], "born_charges_e": [{"site": "Ba", "mean": 2.96, "tensor": [[2.88, 0, 0.03], [-0.05, 3.1, 0.2], [0.02, 0.17, 2.9]]}, {"site": "Mo", "mean": 5.15, "tensor": [[4.18, 0.34, -0.48], [0.73, 5.63, -0.03], [0, 0.37, 5.64]]}, {"site": "Se", "mean": 2.93, "tensor": [[1.79, 0.26, 0.21], [-0.08, 3.41, -0.07], [-0.24, -0.2, 3.59]]}, {"site": "O1", "mean": -1.93, "tensor": [[-2.15, 0.56, -0.05], [1.17, -2.15, 0.61], [-0.21, 0.51, -1.49]]}, {"site": "O2", "mean": -1.97, "tensor": [[-1.26, -0.4, -0.1], [0.15, -3.17, 0.63], [-0.36, 0.95, -1.47]]}, {"site": "O3", "mean": -1.89, "tensor": [[-1.03, 0.16, -0.29], [0.11, -0.92, 0.14], [0.39, 0.14, -3.73]]}, {"site": "O4", "mean": -1.77, "tensor": [[-0.93, -0.32, 0.06], [-0.03, -3.29, 0.44], [-0.01, 0.47, -1.07]]}, {"site": "O5", "mean": -1.72, "tensor": [[-0.98, -0.02, 0.09], [-0.13, -1.04, -0.13], [-0.11, -0.1, -3.14]]}, {"site": "O6", "mean": -1.77, "tensor": [[-2.51, 0.89, 0.53], [1.09, -1.57, -0.42], [0.51, -0.41, -1.22]]}]}, "ground_state": {"method": "r²SCAN", "program": "dft", "energy_above_hull_meV_per_atom": 0, "magnetic_order": "none"}, "run_times": {"this_property": ["HSE06 single point (36 atoms, 6 k-points): 23 s on 16 vCPUs (AMD EPYC).", "HSE06 DFPT permittivity and Born charges with their ground state (36 atoms, 6 k-points, further k-points of its own for the field's response): 2.4 min on 16 vCPUs (AMD EPYC).", "Together these used 45 vCPU-minutes."]}}